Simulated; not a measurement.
{"formula": "Y2OS2", "space_group": "P2_1/c", "property": "point defect", "of": {"defect": "F on S's site", "site": ["S", "4e", 0.1801, 0.6335, 0.5758]}, "method": {"name": "HSE06 supercell at one k-point, with the atoms held where r²SCAN left them after a search in PBEsol, and corrected for its size", "program": "VASP 6.6.1, with our DFT code for the band gap and the permittivities, and pydefect 0.10.1 for the correction"}, "notes": ["Charges from +1 to −1 were calculated, in a supercell of 60 atoms whose images lie 9.7 Å apart. There, at one mean-value k-point, away from Γ, VASP relaxed twelve defect structures with PBEsol, and then, with r²SCAN, the best at each charge that the defect held. A relaxation stops, often at its first step in the second functional, once it is predicted to gain under 4 meV more in the first or 8 meV in the second, and that gain is counted. One that runs out of steps may have up to 50 meV left. The size correction (after Kumagai and Oba) uses a static permittivity of 15.8 to 17.3 by axis. Of two sites it is on the one that is lowest at a charge of +1, by 0.07 eV in PBEsol. Its other charges were started only there, and on another site its levels may differ.", "Only the nearest neighbours are listed, so longer bonds may be left out.", "The remaining notes are on the crystal's structure and ground state.", "The gap in r²SCAN is typically 20 to 30% too narrow, by our tests."], "caution": "Some of these results are doubtful; see the notes after them.", "structure": {"cell": {"a": 8.282, "b": 6.89, "c": 6.866, "beta": 99.48}, "sites": [["Y", "4e", 0.0757, 0.1444, 0.3217], ["Y", "4e", 0.3612, 0.5541, 0.2497], ["O", "4e", 0.1166, 0.0872, 0.6494], ["S", "4e", 0.1801, 0.6335, 0.5758], ["S", "4e", 0.4241, 0.2234, 0.4694]], "relaxed_in": "r²SCAN", "starting_structure": "a measured one from the Crystallography Open Database"}, "values": {"host_band_gap_eV": 3.58, "stable_charges": [1, 0], "transition_levels": [{"charges": "+1/0", "above_valence_band_eV": 3.48, "below_conduction_band_eV": 0.1, "kind": "shallow donor"}]}, "ground_state": {"method": "r²SCAN", "program": "our DFT code", "energy_above_hull_meV_per_atom": 11, "magnetic_order": "none"}, "notes_on_the_results": {"notes": ["VASP then ran HSE06 on four of the defect's structures and on the perfect cell, with the atoms held. Those are the states that were stable in r²SCAN or might become so, and the hybrid hasn't tested any other charge. The valence-band top is the perfect cell's highest level, moved by r²SCAN's step from its k-point to the true top, and the gap of 3.6 eV is HSE06's by our DFT code.", "As the Fermi level rises through the gap, the defect's charge goes from +1 to 0. (+1/0) is shallow: no deeper state of its electron was found, and a hydrogen-like model with a calculated band mass of 2 free-electron masses binds it by roughly 0.099 eV. No negative state was found to be stable in the gap (though the crossing (+1/−1) lies only 0.10 eV inside the conduction band).", "Counting from the valence-band top, the study from r²SCAN's energies, in the same gap, has (+1/0) shallow, about 0.099 eV from the conduction-band bottom by a hydrogen-like model.", "At a charge of +1, it has 3 Y at 2.37 to 2.46 Å and 3 O at 2.82 to 3.33 Å, where S had 5 Y at 2.78 to 3.17 Å and 4 O at 3.22 to 3.35 Å (of which 2 Y are now 3.78 to 3.89 Å away and 1 O is now 3.96 Å away), and lies 0.8 Å off the site.", "These further numbers aren't settled. Another state at a charge of 0 isn't counted, since some of the charge is in a band. If it is counted, then by HSE06's own states, at +1, 0 and −1, (+1/0) lies 0.18 eV below the conduction-band bottom. The energy of so spread an electron depends on the cell. At its one k-point, the perfect crystal's lowest empty level lies 0.05 eV above the conduction-band bottom, and the electron gains up to 0.11 eV by exchange with itself.", "A shallow level's depth isn't the hybrid's own, since the model takes its mass and permittivity from the study in r²SCAN. HSE06 often makes so wide a gap too narrow, by a few tenths of an eV or, in the widest, by over 2 eV, so levels may lie further from one edge or both than is given, and one just inside the true gap may be missed."], "on_the_method": {"known_error": "Twenty donors' levels were 0.13 eV from measured ones on average, but the eight deeper than 0.1 eV were 0.3 off and the worst 1.2."}}, "run_times": {"this_property": ["Our DFT code, r²SCAN single point (20 atoms, 24 k-points): 11 s on 4 vCPUs (AMD EPYC).", "Our DFT code, HSE06 single point with band energies (20 atoms, 24 k-points, bands at 1 k-point): 1.8 min on 16 vCPUs (AMD EPYC).", "Our DFT code, r²SCAN single point with band energies (20 atoms, 54 k-points, bands at 4 k-points): 18 s on 4 vCPUs (AMD EPYC).", "Our DFT code, r²SCAN DFPT Γ-point phonons, permittivity and Born charges with their ground state (20 atoms, 24 k-points, further k-points of its own for the field's response): 55 s on 16 vCPUs (AMD EPYC).", "pydefect, finite-size charge corrections, 13 runs: 2 to 3 s each on 4 vCPUs (AMD EPYC), summing to 34 s.", "Its runs, timed or not, include those on the perfect crystal, and the semilocal search for the defect's structures."]}}